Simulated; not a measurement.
{"property": "binding energies and charge levels of a defect pair", "host": "β-Ga₂O₃", "formula": "Ga2O3", "space_group": "C2/m", "defect": "Sn on a site of Ga next to a vacancy of Ga", "symbol": "Sn_Ga–v_Ga", "method": "The defects' values and the gaps are calculated by DFT, and not measured. The main ones are the hybrid HSE06's, with PBE0's and r²SCAN's beside them where those were obtained. The program is the DFT code (and for some runs version 0.2.0), a plane-wave PAW code, at 420 eV, with one mean-value k-point in each supercell. In every functional the cell is held at r²SCAN's lattice, and the host's sites and the distances between them are r²SCAN's. At each charge r²SCAN relaxed many starts in the small cell (sites, bonds made or broken, spins and random moves), and the best of those in the main cell. HSE06 then relaxed the best few at the charges that might be stable, with further starts where a carrier might settle on one atom. PBE0, whose gap is wider, relaxed HSE06's lowest states again. Charged cells have Kumagai and Oba's correction (Phys. Rev. B 89, 195205), by our own code, with the static permittivity. Band edges are the perfect crystal's in the same functional, a hybrid's from a coarse mesh plus r²SCAN's change to a fine one, and they aren't shifted to the measured gap. As a check of the size, r²SCAN's lowest structures were relaxed again in the large cell. There is no spin–orbit coupling, dispersion term or vibrational energy. Each run's spin is collinear and fixed. Open shells with no net spin were tried only on dangling bonds in a covalent crystal, or where some moments had turned over by themselves. Holes on separate anions were mostly tried only with parallel spins, so their net spin is undecided.", "known_error": "Against 60 measured levels of pairs, most of them in Si and none a deep one in an oxide, this method's HSE06 missed by 0.09 eV on average and by at most 0.42, so close levels or spins may be in the wrong order, and 14 of the 60 came out metastable or at or beyond a band's edge. Against 18 measured binding energies HSE06 missed by 0.21 eV on average and by at most 0.74, nearly always binding too strongly. Other functionals' values weren't checked against measurements. Levels in wide-gap oxides and nitrides are probably less sure, since they move with the share of exact exchange. The large cell moved about 95% of r²SCAN's levels and bindings by 0.09 eV or less, though it tends to move a layered host's further. Searching 61 defects again, with three times the random moves, found a lower state in HSE06 for 5 of them, by 0.2 to 0.5 eV, and at 7 of 183 stable charges.", "definitions": "The two parts are nearest neighbours of their kinds of site, and an interstitial lies beside its partner or on an atom beside it. A binding energy is the separate parts' energy less the pair's, so it's positive where they attract. At a fixed charge the parts share it in the cheapest way that their counted states allow, which may leave a hole (h⁺) or an electron (e⁻) to the crystal. At a given Fermi level each has its own stable charge, and electrons come and go at that level. A neutral defect is the lowest of its neutral state and its charged ones with their carriers given to the crystal, at the band's edge or self-trapped. Each charge has the lowest sites, shape and spin that were found for it, so a level may join states on unlike sites. Levels are thermodynamic. Stable charges, structures and unlabelled values are HSE06's. A level at or just beyond an edge is of a localised state, and may lie inside the real gap, above all where HSE06's is too narrow. Another functional's values are for the same charges, from its own valence band, and may lie outside its own gap. They're left out where no such state was obtained in it, or its lowest isn't counted. A state isn't counted if a carrier has over 30% of its weight spread on the far half of the atoms, so shallow, hydrogen-like levels are missing, and such a donor or acceptor shows as charged across the gap. Nor is one in which the host breaks down at an extreme charge, by joining its anions with more holes than the parts bring or by further atoms leaving their sites, though most that have a milder charge's shape do count, as do most pairs with v_O at +2. Such states weren't searched in full. A state's energy is its cell's less the perfect cell's, with its electrons exchanged at the valence band's top and no reservoir for its atoms. Its nearest atoms are in Å from its middle. An atom's moment is the spin in its share of the cell, which can be a neighbour's dangling bond's. A small v is a vacancy.", "notes_with_values_in_HSE06_unless_they_name_another_method": ["Some of these results are doubtful; see the notes after them."], "band_gap_eV": {"HSE06": 4.18, "PBE0": 4.9, "r2SCAN": 3.03}, "binding_energies": {"at_fixed_charge": [{"reaction": "Sn_Ga(+1) + v_Ga(+1) → Sn_Ga–v_Ga(+2)", "binding_eV": {"HSE06": 0.33, "PBE0": 0.33, "r2SCAN": 0.37, "r2SCAN_in_the_large_cell": 0.38}}, {"reaction": "Sn_Ga(+1) + v_Ga(-1) → Sn_Ga–v_Ga(0)", "binding_eV": {"HSE06": 0.84, "PBE0": 0.84, "r2SCAN": 0.82, "r2SCAN_in_the_large_cell": 0.81}}, {"reaction": "Sn_Ga(+1) + v_Ga(-3) → Sn_Ga–v_Ga(-2)", "binding_eV": {"HSE06": 1.54, "PBE0": 1.54, "r2SCAN": 1.52, "r2SCAN_in_the_large_cell": 1.53}}], "by_fermi_level_in_HSE06": [{"fermi_level": "the host's own trapped hole's", "reaction": "Sn_Ga(+1) + v_Ga(+2) + e⁻ → Sn_Ga–v_Ga(+2)", "doubt": "Undecided, since in HSE06 it would move by +0.4 eV with the rearranged states that aren't counted.", "binding_eV": {"HSE06": 0.21}}, {"fermi_level": "mid-gap", "reaction": "Sn_Ga(+1) + v_Ga(-2) + e⁻ → Sn_Ga–v_Ga(-2)", "binding_eV": {"HSE06": 1.5}}, {"fermi_level": "the conduction band's bottom", "reaction": "Sn_Ga(+1) + v_Ga(-3) → Sn_Ga–v_Ga(-2)", "binding_eV": {"HSE06": 1.54}}], "between_neutral_defects_in_HSE06": {"binding_eV": {"HSE06": 3.64}, "with_their_carriers_in_the_crystal": ["Sn_Ga(+1)"]}}, "stable_charges_in_HSE06": [2, 0, -2], "charge_transition_levels": [{"transition": "(+2/0)", "above_valence_band_eV": {"HSE06": 1.28, "PBE0": 1.67, "r2SCAN": 0.33, "r2SCAN_in_the_large_cell": 0.33}, "below_conduction_band_in_HSE06_eV": 2.9}, {"transition": "(0/-2)", "above_valence_band_eV": {"HSE06": 1.75, "PBE0": 2.15, "r2SCAN": 0.92, "r2SCAN_in_the_large_cell": 0.93}, "below_conduction_band_in_HSE06_eV": 2.43}], "levels_of_metastable_charges_between": [{"transition": "(+2/+1)", "above_valence_band_eV": {"HSE06": 1.41, "r2SCAN": 0.61}, "below_conduction_band_in_HSE06_eV": 2.77}, {"transition": "(+1/0)", "above_valence_band_eV": {"HSE06": 1.15, "r2SCAN": 0.06}, "below_conduction_band_in_HSE06_eV": 3.03}, {"transition": "(0/-1)", "above_valence_band_eV": {"HSE06": 1.92, "r2SCAN": 1.05}, "below_conduction_band_in_HSE06_eV": 2.27}, {"transition": "(-1/-2)", "above_valence_band_eV": {"HSE06": 1.59, "r2SCAN": 0.8}, "below_conduction_band_in_HSE06_eV": 2.6}], "parts_alone": {"Sn_Ga": {"stable_charges_in_HSE06": [1], "charge_transition_levels": []}, "v_Ga": {"stable_charges_in_HSE06": [2, 1, -1, -2, -3], "charge_transition_levels": [{"transition": "(+2/+1)", "above_valence_band_eV": {"HSE06": 0.36, "PBE0": 0.74}, "below_conduction_band_in_HSE06_eV": 3.83}, {"transition": "(+1/-1)", "above_valence_band_eV": {"HSE06": 1.54, "PBE0": 1.92, "r2SCAN": 0.55, "r2SCAN_in_the_large_cell": 0.54}, "below_conduction_band_in_HSE06_eV": 2.64}, {"transition": "(-1/-2)", "above_valence_band_eV": {"HSE06": 2.06, "PBE0": 2.47, "r2SCAN": 1.3, "r2SCAN_in_the_large_cell": 1.28}, "below_conduction_band_in_HSE06_eV": 2.12}, {"transition": "(-2/-3)", "above_valence_band_eV": {"HSE06": 2.13, "PBE0": 2.52, "r2SCAN": 1.25, "r2SCAN_in_the_large_cell": 1.3}, "below_conduction_band_in_HSE06_eV": 2.05}], "levels_of_metastable_charges_between": [{"transition": "(+1/0)", "above_valence_band_eV": {"HSE06": 1.69, "PBE0": 2.08, "r2SCAN": 0.66, "r2SCAN_in_the_large_cell": 0.64}, "below_conduction_band_in_HSE06_eV": 2.49}, {"transition": "(0/-1)", "above_valence_band_eV": {"HSE06": 1.39, "PBE0": 1.76, "r2SCAN": 0.44, "r2SCAN_in_the_large_cell": 0.44}, "below_conduction_band_in_HSE06_eV": 2.8}]}}, "states": [{"method": "HSE06", "charge": 2, "stable_for_fermi_levels_eV": [0.0, 1.28], "net_spin_μB": 2, "structure": "One Sn lies on a 6-fold site of Ga, with 6 O at 1.98 to 2.12 Å. A 4-fold site of Ga is empty, 3.25 Å from the Sn. Of the host's other atoms, these have drawn together: O–O from 2.95 to 1.30 Å. Of the host's other atoms, these have drawn apart: O–Ga from 1.94 to 2.85 Å and Ga–O from 1.94 to 2.93 Å. Its largest moments, in μB, are 0.88 on O, 0.53 on O and 0.45 on O.", "energy_eV": {"HSE06": 1544.218}, "of_which_Kumagai_Oba_correction_eV": 0.36, "nearest_atoms": ["Sn -1.59 0.00 0.33", "O 2.00 1.18 -0.50", "O 1.53 0.53 -1.52", "O 2.61 -1.51 0.06", "O 0.21 0.00 1.16", "O -1.26 -1.57 -0.91", "O -1.29 1.59 -0.90", "O -3.59 0.00 -0.06", "O -1.85 -1.57 1.72", "O -1.87 1.58 1.72"], "next_state_found": {"method": "HSE06", "higher_by_eV": {"HSE06": 1.73}, "net_spin_μB": 4, "structure": "One Sn lies on a 6-fold site of Ga, with 6 O at 2.00 to 2.13 Å. A 4-fold site of Ga is empty, 3.49 Å from the Sn. Its largest moments, in μB, are 0.94 on O, 0.91 on O, 0.90 on O and 0.82 on O."}}, {"method": "HSE06", "charge": 1, "stable_for_fermi_levels_eV": null, "net_spin_μB": 1, "structure": "One Sn lies on a 6-fold site of Ga, with 6 O at 1.98 to 2.13 Å. A 4-fold site of Ga is empty, 3.24 Å from the Sn. Of the host's other atoms, these have drawn together: O–O from 2.95 to 1.30 Å. Of the host's other atoms, these have drawn apart: O–Ga from 1.94 to 2.95 Å and Ga–O from 1.94 to 2.87 Å. Its largest moments, in μB, are 0.51 on O and 0.46 on O.", "energy_eV": {"HSE06": 1545.629}, "of_which_Kumagai_Oba_correction_eV": 0.044}, {"method": "HSE06", "charge": 0, "stable_for_fermi_levels_eV": [1.28, 1.75], "net_spin_μB": 2, "structure": "One Sn lies between the sites, with 6 O at 2.03 to 2.06 Å. A 4-fold site of Ga is empty, 1.80 Å from the Sn. A 4-fold site of Ga is empty, 1.80 Å from the Sn. The two empty sites are 3.61 Å apart. Its largest moments, in μB, are 0.94 on O and 0.94 on O.", "energy_eV": {"HSE06": 1546.782}, "of_which_Kumagai_Oba_correction_eV": 0, "nearest_atoms": ["Sn 0.00 0.00 0.00", "O -0.38 -1.48 1.34", "O -0.38 1.48 1.34", "O 0.38 1.48 -1.34", "O 0.38 -1.48 -1.34", "O -1.20 0.00 -3.48", "O 1.20 0.00 3.48", "O 2.05 0.00 0.19", "O -2.05 0.00 -0.19"], "next_state_found": {"method": "HSE06", "higher_by_eV": {"HSE06": 0.88}, "net_spin_μB": 2, "structure": "One Sn lies on a 6-fold site of Ga, with 6 O at 2.00 to 2.10 Å. A 4-fold site of Ga is empty, 3.38 Å from the Sn. Its largest moments, in μB, are 0.92 on O and 0.90 on O."}}, {"method": "HSE06", "charge": -1, "stable_for_fermi_levels_eV": null, "net_spin_μB": 1, "structure": "One Sn lies between the sites, with 6 O at 2.02 to 2.06 Å. A 4-fold site of Ga is empty, 1.83 Å from the Sn. A 4-fold site of Ga is empty, 1.78 Å from the Sn. The two empty sites are 3.61 Å apart. Its largest moments, in μB, are 0.93 on O.", "energy_eV": {"HSE06": 1548.697}, "of_which_Kumagai_Oba_correction_eV": 0.215}, {"method": "HSE06", "charge": -2, "stable_for_fermi_levels_eV": [1.75, 4.18], "net_spin_μB": 0, "structure": "One Sn lies between the sites, with 6 O at 2.00 to 2.06 Å. A 4-fold site of Ga is empty, 1.81 Å from the Sn. A 4-fold site of Ga is empty, 1.81 Å from the Sn. The two empty sites are 3.62 Å apart.", "energy_eV": {"HSE06": 1550.282}, "of_which_Kumagai_Oba_correction_eV": 0.685, "nearest_atoms": ["Sn 0.00 0.00 0.00", "O -0.28 -1.49 1.39", "O 0.28 1.49 -1.39", "O -0.28 1.50 1.39", "O 0.27 -1.50 -1.39", "O -1.86 0.01 -0.74", "O 1.86 0.00 0.74", "O 2.81 0.00 -2.57", "O -2.81 0.00 2.57"], "next_state_found": {"method": "HSE06", "higher_by_eV": {"HSE06": 0.45}, "net_spin_μB": 0, "structure": "One Ga lies between the sites, with 6 O at 1.92 to 2.03 Å. One Sn lies on a 6-fold site of Ga, with 6 O at 2.01 to 2.10 Å. A 4-fold site of Ga is empty, 1.81 Å from the Ga and 3.40 Å from the Sn. A 4-fold site of Ga is empty, 1.81 Å from the Ga and 6.73 Å from the Sn. The two empty sites are 3.62 Å apart. Those two atoms are 5.02 Å apart."}}], "search": {"charges_tried": [-4, -3, -2, -1, 0, 1, 2, 3, 4], "r2SCAN_relaxations_in_the_small_cell": 757, "r2SCAN_relaxations_in_the_main_cell": 58, "HSE06_relaxations": 32}, "host_crystal": {"lattice": "relaxed in r²SCAN", "primitive_cell_Å": ["0.0000 3.0389 0.0000", "-1.3883 0.0000 5.6397", "6.1273 -1.5195 0.0024"], "atoms_Å": ["Ga 0.7000 0.0000 1.6630", "Ga 4.0390 1.5195 3.9792", "Ga 3.9246 0.0000 1.0480", "Ga 0.8144 1.5195 4.5941", "O 1.1667 0.0000 3.4363", "O 3.5723 1.5195 2.2059", "O 2.0360 0.0000 0.3591", "O 2.7030 1.5195 5.2830", "O 5.0319 0.0000 4.2674", "O -0.2929 1.5195 1.3748"], "static_permittivity_in_r2SCAN_xx_yy_zz": [10.2, 10.4, 12.2], "supercells": {"small": {"atoms": 80, "nearest_image_Å": 9.5}, "main": {"atoms": 170, "nearest_image_Å": 12.6, "matrix": [[-2, -2, -1], [-4, 1, 0], [1, -1, -2]], "k_point": [0.23, -0.188, -0.083]}, "large": {"atoms": 340, "nearest_image_Å": 16.3}}}, "notes_on_the_results": {"notes_with_values_in_HSE06_unless_they_name_another_method": ["Sn_Ga–v_Ga(+2) is metastable: in r²SCAN the same atoms are 0.24 eV lower as another defect, which isn't counted and wasn't itself searched. There: One O lies 0.84 Å from a 4-fold site of Ga, with 2 O at 1.46 Å. One Sn lies on a 6-fold site of Ga, with 6 O at 1.99 to 2.12 Å. A 3-fold site of O is empty, 1.71 Å from the O and 3.63 Å from the Sn. Those two atoms are 4.02 Å apart.", "Sn_Ga–v_Ga(+2) has more bonds between the host's anions than at -2, so its further holes may be held by the rearranged host as much as by the defect.", "In r²SCAN, at some Fermi levels, the atoms of Sn_Ga–v_Ga are lower as another defect of charge +2, which isn't counted. There: One O lies 0.84 Å from a 4-fold site of Ga, with 2 O at 1.46 Å. One Sn lies on a 6-fold site of Ga, with 6 O at 1.99 to 2.12 Å. A 3-fold site of O is empty, 1.71 Å from the O and 3.63 Å from the Sn. Those two atoms are 4.02 Å apart.", "Sn_Ga–v_Ga(+3) has a state in which atoms of the host have joined or left their sites to take the further holes, which isn't counted. It would lie under the less positive charges for a Fermi level below 0.92 eV.", "Sn_Ga–v_Ga(+4) has a state in which atoms of the host have joined or left their sites to take the further holes, which isn't counted. It would lie under the less positive charges for a Fermi level below 0.79 eV.", "v_Ga(+2) is metastable: in r²SCAN the same atoms are 1.02 eV lower as another defect, which isn't counted and wasn't itself searched. There: One O lies 0.50 Å from a 4-fold site of Ga, with 2 O at 1.31 to 1.42 Å. A 3-fold site of O is empty, 1.91 Å from the O. Of the host's other atoms, these have drawn together: Ga–O from 3.29 to 2.23 Å. Its largest moments, in μB, are 0.39 on O, 0.32 on O, 0.11 on O and 0.10 on O.", "v_Ga(+2) has another spin within 0.1 eV, so its spin is undecided.", "v_Ga(+2) has more bonds between the host's anions than at -3, so its further holes may be held by the rearranged host as much as by the defect.", "v_Ga(+1) is metastable: in r²SCAN the same atoms are 0.23 eV lower as another defect, which isn't counted and wasn't itself searched. There: One O lies 0.60 Å from a 4-fold site of Ga, with 1 O at 1.26 Å. A 3-fold site of O is empty, 1.71 Å from the O. Its largest moments, in μB, are 1.00 on O, 0.52 on O and 0.28 on O.", "v_Ga(+1) has more bonds between the host's anions than at -3, so its further holes may be held by the rearranged host as much as by the defect.", "v_Ga(-2) has more of the host's atoms off their sites than at -3, so its further carriers may be held by the rearranged host as much as by the defect.", "In r²SCAN, at some Fermi levels, the atoms of v_Ga are lower as another defect of charge +2, which isn't counted. There: One O lies 0.50 Å from a 4-fold site of Ga, with 2 O at 1.31 to 1.42 Å. A 3-fold site of O is empty, 1.91 Å from the O. Of the host's other atoms, these have drawn together: Ga–O from 3.29 to 2.23 Å. Its largest moments, in μB, are 0.39 on O, 0.32 on O, 0.11 on O and 0.10 on O.", "v_Ga(+2) has a state in which atoms of the host have joined or left their sites to take the further holes, which isn't counted. It would lie under the less positive charges for a Fermi level below 1.06 eV. The state that is given lies 0.71 eV above it.", "In HSE06 the host traps a hole by itself, 0.24 eV from the band's edge, so a further one that a defect holds no more than 0.05 eV deeper isn't counted."]}, "run_times": ["search of many r²SCAN relaxations, four at a time, in the small cell, 14 runs (79 to 80 atoms): 839 to 3,541 s each on 16 vCPUs (AMD EPYC).", "r²SCAN relaxation, in the main cell, 59 runs: 52 to 498 s each on 8 vCPUs (AMD EPYC).", "HSE06 band edges, in the primitive cell (10 atoms): 16 s on 32 vCPUs (AMD EPYC).", "r²SCAN band edges, in the primitive cell, 2 runs (10 atoms): 4 to 44 s each on 32 vCPUs (AMD EPYC).", "HSE06 relaxation, in the main cell, 33 runs: 7 to 28 s each on one H100.", "r²SCAN relaxation, in the large cell: 58 s on 32 vCPUs (AMD EPYC).", "r²SCAN relaxation, in the large cell, 3 runs: 6 to 14 s each on one H100.", "PBE0 relaxation, in the main cell, 4 runs: 6 to 11 s each on one H100.", "PBE0 band edges, in the primitive cell (10 atoms): 13 s on 32 vCPUs (AMD EPYC)."]}